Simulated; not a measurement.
{"reaction": "Bi(NEtMe)3 + NH3 → Bi(NH2)(NEtMe)2 + HNEtMe", "what": "Exchange of NEtMe in tris(ethylmethylamido)bismuth with NH3, in the gas", "ligands": {"NEtMe": "ethylmethylamido", "NH2": "amido"}, "about": "Each species is calculated as one uncharged molecule in vacuum, in its lowest form found, whatever its form in a real solid, liquid or vapour. Molecules are chosen to fill series, and some have never been made.", "series": ["Exchange of NEtMe in M(NEtMe)3 with NH3, in the gas", "Exchange of X in BiX3 with NH3, in the gas"], "method": {"program": "The DFT code, in Gaussian basis sets, with all electrons and scalar relativity (X2C).", "structures": "Shapes, conformers and spins were searched with the learned potential OrbMol-v2. The lowest few of each spin were then relaxed in PBE0-D3(BJ), which also gave the harmonic vibrations. That used x2c-TZVPPall on C and H, and the energies' basis on other atoms.", "energies": "Single points on those structures, each with a search for lower electronic states, in x2c-TZVPPall (quadruple zeta from K on) with added diffuse functions, and with no counterpoise correction. Open shells are unrestricted, and so is a singlet where that lowers it. Each species has the spin that is lowest in ωB97M-V, which is the main method. ωB97M(2) is a double hybrid.", "CCSD(T)": "On restricted Hartree–Fock orbitals, in x2c-TZVPPall, plus MP2's change on going to x2c-QZVPPall with added diffuse functions. Hf to Hg instead have cc-pwCVTZ-PP and cc-pwCVQZ-PP, with core potentials. The valence is correlated, with any shells just under it, and the rest is frozen. It isn't extrapolated to a complete basis.", "thermal_terms": "An ideal gas at 1 bar, of rigid rotors with PBE0-D3(BJ)'s unscaled harmonic vibrations. The entropy of modes under about 100 cm⁻¹ is damped by Grimme's formula. Only one conformer counts, so entropies and free energies of floppy molecules are rough. All the methods share these terms, and the spin–orbit shift.", "charges_and_bond_orders": "Intrinsic charges and spin populations come from the DFT code's own form of intrinsic atomic orbitals, and bond orders are Wiberg–Mayer indices in similar orbitals.", "spin_orbit_coupling": "Its shift is that of self-consistent two-component PBE0, in a triple-zeta basis with spin–orbit core potentials on heavy atoms. A light degenerate radical has its first-order lowering instead, and a free F, Cl or Br atom has its hydride's shift plus that lowering (an atom's from the DFT code's built-in PBE atom)."}, "check_against_measurements": "This reaction counts as unchecked, as the check had too few cases like it. On 30 measured exchange enthalpies (nearly all the mean, per ligand, of replacing all of a centre's halides, methyls or hydrides with HF or water), ωB97M-V is off by a mean of 5 kJ/mol (11%), and passes the marks that were set beforehand.", "check_of_the_search": "Of 139 random reactions that were searched again, with 2.5 times the effort and other random starts, 0 of 263 species and 2 of 32 saddles came out over 4 kJ/mol lower. The largest fall in a barrier was 41 kJ/mol (13%). The reaction enthalpies moved by a mean of 0.1 kJ/mol (0.04%). That leaves out 1 whose repeat hadn't ended.", "products_less_reactants": {"enthalpy_at_298_K_kJ_per_mol": {"ωB97M-V": 4.9, "PBE0-D3(BJ)": 4.9, "r²SCAN-D4": 3.5, "ωB97M(2)": 6.9, "CCSD(T)": 8.2}, "agreement": "The 5 values leave its sign open, as at least one is within 4 kJ/mol of zero. They span 5 kJ/mol, or 95% of ωB97M-V's.", "its_parts_kJ_per_mol": {"ωB97M-V electronic energy": 3.6, "spin–orbit shift": 0.1, "PBE0-D3(BJ) zero-point energy": 4.8, "heating to 298 K": -3.6}, "PBE0-D3(BJ)_entropy_at_298_K_J_per_mol_K": 41, "ωB97M-V_Gibbs_energy_at_1_bar_kJ_per_mol": {"298 K": -7, "500 K": -17, "700 K": -27}, "D3(BJ)_dispersion's_part_of_PBE0's_value_kJ_per_mol": 15.8}, "barrier": {"path": "One step, in the reactant's spin, in which one molecule of the co-reactant binds to the centre, and passes a hydrogen to the leaving ligand's donor atom. No other mechanism was searched, and one may be faster. Any complex of the two reactants isn't calculated here. Where a Lewis acid meets a base such as NH3 or H2O, the barrier from their complex can be higher by 100 kJ/mol or more.", "search": "It's the lowest found in 48 tries with the learned potential OrbMol-v2, refined in PBE0-D3(BJ). Only the potential's own saddle, which lies close by, was followed downhill to both sides.", "check_against_measurements": "This kind of step is unchecked, as the check had no such case. A check on 9 measured activation energies (of β-hydride elimination from alkyls of B, Al and Ga, and of the decay of SiH4, Si2H6 and GeH4) missed its marks, as only 5 gave a saddle in PBE0. With ωB97M-V added for such saddles, 9 of the same cases give one, and ωB97M-V is off by a mean of 10 kJ/mol (6.3%), and most on Si2H6, whose saddle lies under its products. Its changes between like molecules are 83% off, and too few are clear for a verdict.", "from_the_separate_reactants_to_the_saddle_without_tunnelling": {"enthalpy_at_298_K_kJ_per_mol": {"ωB97M-V": 59.7, "PBE0-D3(BJ)": 46.5, "r²SCAN-D4": 41.8, "ωB97M(2)": 61.4, "CCSD(T)": 60.4}, "agreement": "The 5 values agree on its sign. They span 20 kJ/mol, or 33% of ωB97M-V's.", "its_parts_kJ_per_mol": {"ωB97M-V electronic energy": 64.9, "spin–orbit shift": 2.8, "PBE0-D3(BJ) zero-point energy": -4.0, "heating to 298 K": -4.0}, "PBE0-D3(BJ)_entropy_at_298_K_J_per_mol_K": -156, "ωB97M-V_Gibbs_energy_at_1_bar_kJ_per_mol": {"298 K": 106, "500 K": 138, "700 K": 168}, "D3(BJ)_dispersion's_part_of_PBE0's_value_kJ_per_mol": -13.0}, "saddle_in_PBE0-D3(BJ)": {"imaginary_wavenumber_cm⁻¹": 950, "breaking": [{"bond": "N–H", "length_Å": 1.392, "order": 0.38}, {"bond": "Bi–N", "length_Å": 2.326, "order": 0.52}], "forming": [{"bond": "N–H", "length_Å": 1.2, "order": 0.51}, {"bond": "Bi–N", "length_Å": 2.558, "order": 0.34}], "moving_hydrogen's_intrinsic_charge_e": 0.28, "centre's_intrinsic_charge_e": 1.14, "atoms_Å": "Bi 0.000 0.000 0.000; C 0.562 0.165 -4.228; C 0.256 -0.695 -3.008; N 1.069 -0.403 -1.858; C 2.432 -0.834 -1.968; H 0.431 1.222 -3.991; H 1.590 0.022 -4.567; H -0.099 -0.090 -5.061; H 0.344 -1.758 -3.296; H -0.801 -0.546 -2.742; H 2.960 -0.645 -1.032; H 2.516 -1.912 -2.193; H 2.983 -0.304 -2.758; C 2.202 -3.228 2.359; C 1.991 -2.345 1.140; N 0.583 -2.068 0.891; C -0.107 -3.140 0.204; H 3.267 -3.404 2.521; H 1.719 -4.201 2.246; H 1.795 -2.753 3.253; H 2.506 -1.391 1.277; H 2.433 -2.809 0.252; H -1.179 -2.928 0.167; H 0.019 -4.098 0.718; H 0.255 -3.251 -0.824; C 1.126 2.350 2.747; C 1.916 1.179 2.179; N 1.758 0.933 0.763; C 2.341 1.962 -0.069; H 1.394 3.290 2.261; H 0.054 2.187 2.613; H 1.321 2.467 3.816; H 1.656 0.270 2.727; H 2.987 1.347 2.367; H 2.190 1.721 -1.121; H 3.424 2.014 0.110; H 1.934 2.967 0.107; N -0.750 -0.571 2.378; H -0.025 -1.621 1.823; H -0.437 -0.129 3.233; H -1.756 -0.669 2.460"}}, "rates": {"method": "Transition-state theory for this one path, with no tunnelling or recrossing, for a free precursor molecule in 100 Pa of the co-reactant. It's capped where the step or its reverse would outrun the collisions of hard spheres 5 Å across. Where the two bind by over about 90 kJ/mol, most of the precursor can be held as their complex, and reacts more slowly than this. It's the forward rate alone, in the high-pressure limit, so a small molecule at a reactor's pressure can be far slower, and a surface far faster. The rates aren't checked against measurements, and an error of 10 kJ/mol changes one 8-fold at 300 °C. The methods share their entropies, whose error can be tenfold too, and isn't in the spread.", "200 °C": {"log10_of_the_rate_per_s": {"ωB97M-V": -4.7, "PBE0-D3(BJ)": -3.3, "r²SCAN-D4": -2.8, "ωB97M(2)": -4.9, "CCSD(T)": -4.8}, "spread_across_methods_in_powers_of_ten": 2.2, "in_ωB97M-V": {"set_by": "the saddle", "ΔH_kJ_per_mol": 61, "log10_of_the_prefactor_of_exp(−ΔH/RT)_per_s": 2.0}}, "300 °C": {"log10_of_the_rate_per_s": {"ωB97M-V": -3.5, "PBE0-D3(BJ)": -2.3, "r²SCAN-D4": -1.9, "ωB97M(2)": -3.6, "CCSD(T)": -3.6}, "spread_across_methods_in_powers_of_ten": 1.8, "in_ωB97M-V": {"set_by": "the saddle", "ΔH_kJ_per_mol": 62, "log10_of_the_prefactor_of_exp(−ΔH/RT)_per_s": 2.1}}, "400 °C": {"log10_of_the_rate_per_s": {"ωB97M-V": -2.6, "PBE0-D3(BJ)": -1.6, "r²SCAN-D4": -1.2, "ωB97M(2)": -2.7, "CCSD(T)": -2.6}, "spread_across_methods_in_powers_of_ten": 1.5, "in_ωB97M-V": {"set_by": "the saddle", "ΔH_kJ_per_mol": 63, "log10_of_the_prefactor_of_exp(−ΔH/RT)_per_s": 2.3}}}, "species": [{"species": "Bi(NEtMe)3", "name": "tris(ethylmethylamido)bismuth", "formula": "C9H24BiN3", "spin": "singlet", "starts_relaxed": {"by the learned potential": 56, "by DFT, until clearly higher": 2}, "in_PBE0-D3(BJ)": {"bonds_to_the_centre": [{"ligand": "NEtMe", "count": 3, "distances_Å": {"Bi–N": 2.135}, "bond_order": 0.82, "relaxed_force_constant_N_per_m": 205, "ligand's_intrinsic_charge_e": -0.36}], "angles_degrees": {"N–Bi–N": [90, 106]}, "centre's_charge_e": {"intrinsic": 1.09, "Bader": 1.46}, "dipole_moment_D": 1.1, "highest_filled_level_eV": -5.55, "orbital_gap_eV": 5.03, "zero_point_energy_kJ_per_mol": 865.5, "entropy_at_298_K_J_per_mol_K": 600, "strongest_harmonic_infrared_bands_[cm⁻¹,km/mol]": [[1010, 196], [2933, 217], [2944, 218], [2979, 195], [3127, 86]], "atoms_Å": "Bi 0.000 0.000 0.000; C 0.089 -1.938 -3.184; C 0.191 -0.426 -3.009; N 0.987 0.027 -1.893; C 2.397 -0.249 -2.010; H 1.071 -2.392 -3.325; H -0.369 -2.401 -2.306; H -0.520 -2.188 -4.056; H -0.821 -0.014 -2.905; H 0.598 0.014 -3.930; H 2.923 0.144 -1.139; H 2.643 -1.316 -2.092; H 2.802 0.251 -2.901; C 2.499 -2.849 2.219; C 2.031 -2.175 0.937; N 0.638 -1.791 0.976; C -0.275 -2.901 0.869; H 3.562 -3.091 2.155; H 1.961 -3.778 2.410; H 2.347 -2.188 3.074; H 2.628 -1.274 0.775; H 2.229 -2.846 0.084; H -1.309 -2.547 0.805; H -0.224 -3.552 1.750; H -0.086 -3.535 -0.014; C 3.108 1.144 2.853; C 1.687 1.053 2.318; N 1.634 1.067 0.869; C 1.875 2.372 0.295; H 3.711 0.317 2.474; H 3.592 2.078 2.561; H 3.108 1.100 3.944; H 1.089 1.875 2.749; H 1.242 0.118 2.670; H 1.714 2.342 -0.784; H 2.912 2.686 0.457; H 1.228 3.158 0.719"}}, {"species": "NH3", "name": "ammonia", "formula": "H3N", "smiles": "N", "spin": "singlet"}, {"species": "Bi(NH2)(NEtMe)2", "name": "amidobis(ethylmethylamido)bismuth", "formula": "C6H18BiN3", "spin": "singlet", "starts_relaxed": {"by the learned potential": 40, "by DFT, until clearly higher": 3}, "in_PBE0-D3(BJ)": {"bonds_to_the_centre": [{"ligand": "NH2", "count": 1, "distances_Å": {"Bi–N": 2.139}, "bond_order": 0.86, "relaxed_force_constant_N_per_m": 206, "ligand's_intrinsic_charge_e": -0.38}, {"ligand": "NEtMe", "count": 2, "distances_Å": {"Bi–N": 2.134}, "bond_order": 0.82, "relaxed_force_constant_N_per_m": 207, "ligand's_intrinsic_charge_e": -0.37}], "angles_degrees": {"N–Bi–N": [88, 90, 104]}, "centre's_charge_e": {"intrinsic": 1.11, "Bader": 1.46}, "dipole_moment_D": 1.36, "highest_filled_level_eV": -5.76, "orbital_gap_eV": 5.07, "zero_point_energy_kJ_per_mol": 643.1, "entropy_at_298_K_J_per_mol_K": 525, "strongest_harmonic_infrared_bands_[cm⁻¹,km/mol]": [[501, 121], [893, 82], [1011, 109], [2931, 230], [2943, 239]], "atoms_Å": "Bi 0.000 0.000 0.000; N 0.776 -0.004 -1.993; H 0.120 -0.391 -2.661; H 1.624 -0.559 -2.038; C 2.152 -3.552 1.382; C 1.580 -2.642 0.304; N 0.363 -1.978 0.714; C -0.788 -2.845 0.760; H 3.087 -4.004 1.042; H 1.467 -4.362 1.636; H 2.355 -2.983 2.291; H 2.323 -1.875 0.066; H 1.418 -3.232 -0.615; H -1.695 -2.270 0.974; H -0.698 -3.590 1.559; H -0.956 -3.395 -0.180; C 3.634 0.154 2.417; C 2.175 0.431 2.089; N 1.945 0.583 0.665; C 2.420 1.844 0.138; H 3.975 -0.745 1.901; H 4.281 0.981 2.119; H 3.762 0.007 3.492; H 1.846 1.324 2.648; H 1.575 -0.411 2.447; H 2.132 1.945 -0.909; H 3.513 1.892 0.176; H 2.038 2.718 0.694"}}, {"species": "HNEtMe", "name": "ethylmethylamine", "formula": "C3H9N", "smiles": "CCNC", "spin": "singlet"}], "run_times": ["search over shapes, conformers and spins, with the learned potential OrbMol-v2, 4 runs (4 to 37 atoms): 11 to 366 s each on 4 vCPUs (AMD EPYC).", "PBE0-D3(BJ) relaxations and vibrations, in the DFT code, 2 runs (28 to 37 atoms): 446 to 609 s each on 16 vCPUs (AMD EPYC).", "single points in four functionals, with PBE0's charges and bond orders, in the DFT code, 3 runs (28 to 41 atoms): 192 to 316 s each on 16 vCPUs (AMD EPYC).", "PBE0-D3(BJ) relaxations and vibrations, in the DFT code, 2 runs (4 to 13 atoms): 7 to 25 s each on 4 vCPUs (AMD EPYC).", "single points in four functionals, with PBE0's charges and bond orders, in the DFT code, 2 runs (4 to 13 atoms): 15 to 39 s each on 4 vCPUs (AMD EPYC).", "PBE0 single points without and with spin–orbit coupling, in the DFT code, 2 runs (37 to 41 atoms): 39 s each on 16 vCPUs (AMD EPYC).", "CCSD(T) in a triple-zeta basis, and MP2 in a quadruple-zeta one, in the DFT code, 3 runs (28 to 41 atoms): 49 to 130 s each on one H200.", "PBE0 single points without and with spin–orbit coupling, in the DFT code, 2 runs (4 to 13 atoms): 3 to 6 s each on 4 vCPUs (AMD EPYC).", "CCSD(T) in a triple-zeta basis, and MP2 in a quadruple-zeta one, in the DFT code (4 atoms): 3 s on 4 vCPUs (AMD EPYC).", "PBE0 single points without and with spin–orbit coupling, in the DFT code (28 atoms): 33 s on 8 vCPUs (AMD EPYC).", "CCSD(T) in a triple-zeta basis, and MP2 in a quadruple-zeta one, in the DFT code (13 atoms): 26 s on 8 vCPUs (AMD EPYC).", "search for the saddle point, with the learned potential OrbMol-v2 (41 atoms): 2,246 s on 4 vCPUs (AMD EPYC).", "PBE0-D3(BJ) saddle search and vibrations, in the DFT code (41 atoms): 499 s on 16 vCPUs (AMD EPYC)."]}